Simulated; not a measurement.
{"formula": "CuTiPSe5", "space_group": "P-1", "property": "point defect", "of": {"defect": "Br on Se's site", "site": ["Se", "2i", 0.0616, 0.2289, 0.529]}, "method": {"name": "r²SCAN+rVV10 supercell at one k-point, searched from several starting structures in PBEsol, corrected for its size, and set against HSE06's band edges", "program": "VASP 6.6.1, with our DFT code for the band edges and the permittivity, our DFT code for the search for higher spins, and pydefect 0.10.1 for the correction"}, "notes": ["Br₂ is taken as no richer than at 1000 K and 1 bar, and all else is at 0 K.", "Only the nearest neighbours are listed, so longer bonds may be left out.", "The remaining notes are on the crystal's structure and ground state.", "r²SCAN+rVV10 puts Cu's and Ag's filled d levels too high, so such a compound's gap is typically 0.6 to 1.1 eV too narrow, and can close."], "caution": "Some of these results are doubtful; see the notes after them.", "values": {"host_band_gap_eV": 0.93, "stable_charges": null, "transition_levels": [{"charges": "+1/0", "above_valence_band_eV": 0.27, "below_conduction_band_eV": 0.67}], "formation_energy_with_fermi_level_at_valence_band_top_eV": {"+1": 0.62, "0": 0.89}, "formation_energy_with_fermi_level_in_mid_gap_eV": 0.89, "growth_for_these_energies": {"favours_the_defect": "most", "chemical_potentials_from_elements_at_0_K_eV": {"Br": -1.08, "Se": -0.15}, "in_equilibrium_with": ["Br₂ gas at 1000 K and 1 bar", "solid TiSe₂ from the Materials Project", "solid CuP₂Se from OQMD", "solid Cu₃PSe₄ from the Materials Project"]}, "unpaired_electrons": {"+1": 0, "0": 1}, "capture_of_a_carrier": {"charge_before": 1, "captures": "electron", "zero_phonon_line_eV": 0.67, "relaxation_energy_eV": null, "mean_phonon_energy_meV": null, "huang_rhys_factor": null, "classical_barrier_to_nonradiative_capture_eV": null, "emission_peak_if_radiative_eV": null, "emission_width_at_300_K_eV": null}}, "structure": {"cell": {"a": 7.29, "b": 7.202, "c": 15.276, "alpha": 78.32, "beta": 89.96, "gamma": 76.75}, "sites": [["Cu", "2i", 0.0355, 0.3471, 0.3714], ["Cu", "2i", 0.447, 0.732, 0.8628], ["Ti", "2i", 0.2256, 0.4997, 0.4998], ["Ti", "2i", 0.2727, 0.5028, 0.9999], ["P", "2i", 0.0649, 0.2148, 0.1554], ["P", "2i", 0.4636, 0.6578, 0.6478], ["Se", "2i", 0.0088, 0.4596, 0.8848], ["Se", "2i", 0.0616, 0.2289, 0.529], ["Se", "2i", 0.0925, 0.0806, 0.2943], ["Se", "2i", 0.1534, 0.8667, 0.9257], ["Se", "2i", 0.2516, 0.5549, 0.3283], ["Se", "2i", 0.275, 0.4438, 0.6717], ["Se", "2i", 0.3191, 0.1395, 0.0716], ["Se", "2i", 0.4122, 0.8996, 0.7113], ["Se", "2i", 0.4393, 0.7597, 0.4997], ["Se", "2i", 0.4754, 0.612, 0.1003]], "relaxed_in": "r²SCAN+rVV10", "starting_structure": "a guess, made by putting other elements into another crystal's structure, and relaxing or resizing it with learned potentials"}, "ground_state": {"method": "r²SCAN+rVV10", "program": "our DFT code", "energy_above_hull_meV_per_atom": 0, "magnetic_order": "none"}, "notes_on_the_results": {"notes": ["Charges from +1 to −1 were calculated, in a supercell of 96 atoms whose images lie 11.4 Å apart. There, at one mean-value k-point, away from Γ, VASP relaxed twelve defect structures with PBEsol, and then, with r²SCAN+rVV10, the best at each charge that the defect held. A relaxation stops, often at its first step in the second functional, once it is predicted to gain under 4 meV more in the first or 8 meV in the second, and that gain is counted. One that runs out of steps may have up to 50 meV left. The size correction (after Kumagai and Oba) uses a static permittivity of 6.7 to 19.0 by axis, from our DFT code's perturbation theory with r²SCAN. That functional gives this crystal a direct gap of only 0.40 eV, so the permittivity is a rough one, from a coarse k-mesh that avoids the points of high symmetry. Of three sites it is on the one that is lowest at a charge of +1, by 0.01 and 0.28 eV in PBEsol. Its other charges were started only there, and on another site its levels may differ. Of the ten sites that Se has, only three were calculated.", "Aligned by the mean electrostatic potential, HSE06's valence-band top lies 0.24 eV below r²SCAN+rVV10's, and its conduction-band bottom 0.32 eV above r²SCAN+rVV10's, whose gap is 0.37 eV with the supercell's settings. Unless it is said below, a deep level stays put while those edges move, so its depth changes by that edge's shift.", "It isn't known whether the defect can turn negative.", "At a charge of +1, it has 1 Cu at 2.45 Å and 2 Ti at 2.63 Å, where Se had 1 Cu at 2.38 Å and 2 Ti at 2.48 Å. At a charge of 0, with one unpaired electron and 82% of the atoms' spin on two Ti, it has 1 Cu at 2.48 Å and 2 Ti at 2.60 Å, where Se had 1 Cu at 2.38 Å and 2 Ti at 2.48 Å.", "Where a closed shell's last filled and first empty orbitals lay close in energy and were at least partly localised, our DFT code relaxed it in r²SCAN+rVV10 both without spin and as a triplet. For the charge of +1, where they lay 0.43 eV apart, the triplet puts a hole into the valence band, and so isn't counted as a state of the defect; its total energy is 0.23 eV higher than the closed shell's. For the charge of −1, where they lay 0.02 eV apart, the triplet was then relaxed in VASP too, and there it puts an electron into the conduction band, and so isn't counted as a state of the defect; its total energy is 0.36 eV lower than the closed shell's. With the true, wider gap the defect might hold such a triplet, so the spin at −1 is unsure in r²SCAN+rVV10. No state with opposed spins and no net moment was sought.", "For the charge of −1 the higher spin is passed over only for how its spread carriers are counted. With the true, wider gap the defect might hold them otherwise than in r²SCAN+rVV10, and that spin might then be the lower. So the energy at a charge of −1 turns on that, and isn't settled. That leaves the list of stable charges unsettled.", "At a charge of +1 the defect can capture an electron from the conduction-band bottom, which frees 0.67 eV. The energy that the atoms then give to phonons is uncertain, since before they move the captured carrier may lie partly in a band, so it isn't given, and nor is what follows from it. Any error in HSE06's gap passes into these energies.", "Not every starting structure settled in the search for a distortion that traps an electron at a charge of +1, so a lower state at a charge of 0 may have been missed.", "These further numbers aren't settled. At a charge of 0 the search for a trapped electron found one that is bound by 0.42 eV, but its level reached the gap's other edge, where this method can't follow it. The distortion that traps the electron costs 0.15 eV, so that its light would peak at 0.36 eV.", "These numbers aren't settled, and are only for information. The charges that came out stable are +1 and 0. With the Fermi level at the valence-band top, the formation energy came out at 1.98 eV at a charge of −1."], "on_the_method": {"known_error": "Twenty donors' levels were 0.15 eV from measured ones on average, but the seven deeper than 0.1 eV were 0.4 off and the worst 1.4; formation energies were 0.5 eV off for Schottky and Frenkel pairs, nearly all in halides, and a like calculation of neutral oxygen vacancies was 0.8 eV off."}}, "run_times": {"this_property": ["Our DFT code, r²SCAN single point, 2 runs (32 atoms): 12 s (16 k-points) and 31 s (60 k-points) on 16 vCPUs (AMD EPYC).", "Our DFT code, r²SCAN single point with band energies, 3 runs (32 atoms): from 21 s (24 k-points, bands at 4 k-points) to 87 s (36 k-points, bands at 134 k-points) on 16 vCPUs, summing to 2.4 min.", "Our DFT code, HSE06 single point with band energies (32 atoms, 12 k-points, bands at 2 k-points): 5.8 min on 32 vCPUs (Intel Xeon).", "Our DFT code, HSE06 single point (32 atoms, 12 k-points): 4.2 min on 32 vCPUs (Intel Xeon).", "Our DFT code, r²SCAN DFPT permittivity and Born charges with their ground state (32 atoms, 12 k-points): 32 min on 16 vCPUs (AMD EPYC).", "Our DFT code, r²SCAN DFPT Γ-point phonons with their ground state (32 atoms, 12 k-points): 2.6 min on 16 vCPUs (AMD EPYC).", "pydefect, finite-size charge corrections, 22 runs: 2 to 5 s each on 4 vCPUs, summing to 58 s.", "Our DFT code, r²SCAN+rVV10 relaxation of a supercell's atoms, to compare its spins, 2 runs (96 atoms, 1 k-point, 2 steps): 2.9 to 7.9 min each on 4 vCPUs (Intel Xeon).", "Our DFT code, r²SCAN+rVV10 relaxation of a supercell's atoms, to compare its spins, 2 runs (96 atoms, 1 k-point, spin-polarised): 11 min (8 steps) and 35 min (4 steps) on 16 vCPUs (Intel Xeon).", "Its runs, timed or not, include those on the perfect crystal, and any on an element, but not those behind its hull of competing phases."]}}